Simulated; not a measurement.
{"formula": "HfTiNi2Cu2Ga2", "space_group": "P-4m2", "property": "relaxed structure and formation energy", "method": {"name": "r²SCAN", "program": "dft", "known_error": "On alloys and other crystals with few anions or none in our tests, it missed measured formation enthalpies by 0.05 eV per atom and volumes by 1.5% on average. Its competing phases and elements may have used any of our builds. Put on one zero, their energies agreed within 0.13 meV per atom in nine of ten, but about one magnetic run in fifty ended in another state."}, "notes": ["A learned potential took the relaxation's first steps, and DFT finished it. No distortion of lower symmetry was looked for, except any that an order of spins or orbitals brings, so the crystal may be unstable against one.", "The values with spin–orbit coupling rest on a further run, with no atom moved. All the others leave it out.", "The hull is built from a list of measured and predicted phases of these elements, in the same method. Most of those were relaxed by a learned potential and then loosely by DFT, which in a few left the potential's cell as it was.", "In our tests the cohesive energies of 22 transition metals missed by 0.4 eV per atom on average, and a compound carries its elements' errors in proportion.", "The states at the Fermi level are averaged over about 0.1 eV.", "A label such as Ga1 counts that element's sites, in the structure's order.", "Our list of phases has no other structure of this formula, so none was compared."], "structure": {"cell": {"a": 4.219, "c": 6.03}, "sites": [["Hf", "1a", 0, 0, 0], ["Ti", "1c", 0.5, 0.5, 0.5], ["Ni", "2g", 0, 0.5, 0.2627], ["Cu", "2g", 0, 0.5, 0.7349], ["Ga", "1b", 0.5, 0.5, 0], ["Ga", "1d", 0, 0, 0.5]], "relaxed_in": "r²SCAN", "before_relaxation": {"source": "a calculated one from the Open Quantum Materials Database", "space_group": "P-4m2", "cell": {"a": 4.264, "c": 6.043}, "sites": [["Hf", "1a", 0, 0, 0], ["Ti", "1c", 0.5, 0.5, 0.5], ["Ni", "2g", 0, 0.5, 0.2623], ["Cu", "2g", 0, 0.5, 0.7363], ["Ga", "1b", 0.5, 0.5, 0], ["Ga", "1d", 0, 0, 0.5]]}}, "values": {"formation_energy_eV_per_atom": -0.43, "energy_above_hull_meV_per_atom": 40, "cohesive_energy_eV_per_atom": 4.66, "band_gap_eV": 0.0, "states_at_fermi_level_per_eV_per_atom": 0.39, "unenhanced_sommerfeld_coefficient_mJ_per_K2_per_mol_of_atoms": 0.91, "density_g_per_cm3": 9.44, "volume_Å3_per_atom": 13.41, "magnetic_order": "none", "formation_energy_with_spin_orbit_eV_per_atom": -0.43, "band_gap_with_spin_orbit_eV": 0.0, "states_at_fermi_level_with_spin_orbit_per_eV_per_atom": 0.39, "dimensions_of_bonding": 3, "is_polar": false, "nearest_neighbours_Å": {"Cu–Ga": 2.54, "Ti–Cu": 2.54, "Ni–Ga": 2.55, "Ti–Ni": 2.55, "Hf–Ni": 2.64}, "neighbours": {"Hf": "4 Ni at 2.64 Å, 4 Cu at 2.65 Å and 6 Ga (4 at 2.98 and 2 at 3.01 Å)", "Ti": "4 Cu at 2.54 Å, 4 Ni at 2.55 Å and 6 Ga (4 at 2.98 and 2 at 3.01 Å)", "Ni": "2 Ti at 2.55 Å, 4 Ga (2 at 2.55 and 2 at 2.64 Å), 2 Hf at 2.64 Å and 5 Cu (1 at 2.85 and 4 at 2.98 Å)", "Cu": "2 Ti at 2.54 Å, 4 Ga (2 at 2.54 and 2 at 2.65 Å), 2 Hf at 2.65 Å and 5 Ni (1 at 2.85 and 4 at 2.98 Å)", "Ga1": "4 Ni at 2.64 Å, 4 Cu at 2.65 Å, 4 Hf at 2.98 Å and 2 Ti at 3.01 Å", "Ga2": "4 Cu at 2.54 Å, 4 Ni at 2.55 Å, 4 Ti at 2.98 Å and 2 Hf at 3.01 Å"}, "lowest_mixture_of_other_formulas": [{"formula": "HfNiGa", "space_group": "P-62m", "share_of_atoms": 0.375, "formation_energy_eV_per_atom": -0.672, "structure_is_from": "the Materials Project"}, {"formula": "TiNiGa", "space_group": "P-62m", "share_of_atoms": 0.375, "formation_energy_eV_per_atom": -0.58, "structure_is_from": "the Materials Project"}, {"formula": "Cu", "share_of_atoms": 0.25}], "energy_above_that_mixture_meV_per_atom": 40}, "notes_on_the_results": {"notes": ["The formation energy is relative to hcp Hf, ω-Ti (lower in r²SCAN than its usual form), ferromagnetic fcc Ni, fcc Cu and α-Ga.", "No lower state came from starting with parallel or opposed spins."]}, "run_times": {"relaxation_and_ground_state": ["The learned potential PET-OMat, first guess at the structure, which DFT may not use (8 atoms): 12 s on 4 vCPUs (AMD EPYC).", "r²SCAN single point, 11 runs: from 9 s (8 atoms, 288 k-points, light settings) to 37 s (16 atoms, 144 k-points, spin-polarised, light settings) on 4 vCPUs (AMD EPYC), summing to 3.6 min.", "r²SCAN single point, 2 runs (16 atoms, spin-polarised, light settings): 16 s (150 k-points) and 18 s (144 k-points) on 16 vCPUs (AMD EPYC).", "r²SCAN relaxation (8 atoms, 384 k-points, 6 steps): 28 s on 4 vCPUs (AMD EPYC).", "r²SCAN single point with band energies (8 atoms, 392 k-points, bands at 207 k-points): 31 s on 4 vCPUs (AMD EPYC).", "r²SCAN single point with density of states (8 atoms, 245 k-points, 1,960-point k-mesh for the density of states): 31 s on 4 vCPUs (AMD EPYC).", "r²SCAN+SOC single point with density of states (8 atoms, 245 k-points, 1,960-point k-mesh for the density of states): 29 s on 16 vCPUs (AMD EPYC).", "Together these used 38 vCPU-minutes."]}}